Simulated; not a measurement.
{"material": "amorphous Ti₆₆Al₂₃Hf₁₁ oxide", "family": "amorphous high-κ oxides", "design": {"base": "Ti", "second": "Al", "second_percent": 23, "third": "Hf", "third_percent": 11, "fourth": null, "fourth_percent": 0, "nitrogen": 0}, "nominal_atomic_percent": {"Al": 7.97, "Hf": 3.81, "O": 65.34, "Ti": 22.88}, "method": "One cell of this glass, which learned potentials quenched from the melt and DFT then relaxed. One cell's values scatter about the glass's. Springs kept the hot anions from pairing. So fast a quench leaves more disorder than a real glass has, and the composition may really crystallise or unmix. VASP then calculated the cells in r²SCAN+rVV10 at one k-point, without spin. A cell counts as relaxed if no force is over 0.15 eV/Å. A learned potential proposes how the ions follow a strain or a field, and directions in which it slides are pinned. That can leave one cell's modulus a fifth too high. The moduli are Voigt's averages, an upper bound. Neighbours are counted within 1.32 times the cation's usual distance to its three nearest anions, and their means are over the cations. The mean bond length averages each kind of bond's median. The formation energy is from the elements' crystals and molecules, whose runs had their own cutoff and k-meshes, with no correction. The electrons' responses are plain r²SCAN's. The spectrum is of independent electrons on a finer mesh, with the empty bands raised by HSE06's shift. Tauc's line is fitted where α is 30,000 to 200,000 per cm, and no gap is given where it ends well below the cells' lowest transitions. The index is at 633 nm, from ε∞ in a finite field, with that spectrum's dispersion.", "check_against_measurements": {"summary": "Against measurements on dense films and bulk glasses of oxides and oxynitrides, this method's mean error, and its root-mean-square error in a change, were: density 1% low and 5% (45 cases); Young's modulus 18% low and 21% (29 cases); index 1% high and 3% (34 cases); dielectric constant κ 3% low and 37% (76 cases); Tauc gap 13% low and 23% (31 cases, and 1 with no value). Over amorphous materials of all sorts, they were 1% high and 2% for 50 bond lengths, and 1% high and 13% for 53 coordination numbers. No formation energy or thermal conductivity was compared.", "properties": {"density": {"bar": "met", "least_change_taken_as_resolved": "12%"}, "Young's modulus": {"bar": "missed, with an error in a change of 21% (23% among films), against a bar of 11% and 64% for predicting no change", "least_change_taken_as_resolved": "26%"}, "refractive index": {"bar": "missed, with an error in a change of 4.1% among films, against a bar of 3.5% and 19% for predicting no change", "least_change_taken_as_resolved": "7%"}, "dielectric constant κ": {"bar": "missed, with an error in a change of 37% (45% among films), against a bar of 15% and 90% for predicting no change", "least_change_taken_as_resolved": "57%"}, "Tauc gap": {"bar": "missed, with an error in a change of 23%, against a bar of 9% and 39% for predicting no change", "least_change_taken_as_resolved": "26%"}, "mean bond length": {"bar": "missed, with an error in a change of 2.7% among films, against a bar of 2% and 22% for predicting no change", "least_change_taken_as_resolved": "4%"}, "mean coordination number": {"bar": "missed, with an error in a change of 13% (15% among films), against a bar of 10% and 69% for predicting no change", "least_change_taken_as_resolved": "17%"}}}, "atoms_in_the_cell": {"Al": 8, "Hf": 4, "O": 66, "Ti": 23}, "density_g_per_cm3": 4.522, "youngs_modulus_gpa": 128.052, "mean_coordination": 5.6, "mean_bond_length_angstrom": 1.939, "formation_energy_ev_per_atom": -3.319, "static_dielectric_constant": 22.092, "refractive_index": 2.234, "tauc_gap_ev": 3.953, "bulk_modulus_gpa": 136.58, "shear_modulus_gpa": 47.647, "electronic_dielectric_constant": 4.738, "hse06_gap_between_levels_at_gamma_ev": 3.86, "failures": [], "structure_from_the_learned_potential": {"cubic_cell_side_angstrom": 10.423, "positions_angstrom": {"Al": [[9.392, 5.986, 7.841], [1.416, 10.146, 4.557], [5.063, 1.511, 2.24], [7.378, 4.138, 8.468], [9.035, 3.581, 5.476], [3.781, 1.362, 4.827], [6.732, 9.604, 8.086], [1.727, 7.51, 5.027]], "Hf": [[7.667, 2.293, 0.604], [9.764, 4.276, 2.531], [2.342, 9.582, 1.751], [3.663, 8.992, 6.873]], "O": [[7.058, 8.929, 1.252], [1.831, 9.022, 6.047], [5.944, 1.096, 0.673], [9.131, 2.086, 6.652], [4.75, 2.188, 6.029], [1.419, 6.027, 5.962], [3.783, 2.251, 3.303], [5.438, 8.092, 3.706], [1.926, 8.097, 0.474], [5.316, 9.663, 9.237], [9.303, 9.407, 3.043], [3.527, 0.486, 7.805], [5.946, 0.78, 3.657], [7.9, 6.896, 3.158], [5.745, 9.193, 6.655], [6.101, 2.984, 2.131], [6.905, 6.287, 0.732], [2.162, 5.765, 10.27], [0.284, 10.37, 1.008], [5.945, 3.671, 7.517], [8.653, 2.931, 9.089], [7.536, 8.242, 5.105], [3.605, 7.338, 5.521], [1.92, 8.693, 3.531], [9.912, 2.521, 0.94], [3.428, 7.835, 8.489], [7.142, 3.079, 4.944], [8.045, 4.132, 1.619], [6.458, 3.678, 10.012], [8.972, 7.216, 6.673], [8.139, 1.005, 2.16], [8.45, 0.531, 10.033], [4.663, 5.613, 10.035], [4.168, 10.358, 1.862], [9.107, 5.096, 4.366], [5.454, 5.753, 2.644], [1.653, 3.053, 10.076], [3.89, 3.983, 1.305], [2.098, 1.214, 5.293], [7.366, 8.224, 8.993], [10.062, 7.049, 9.224], [8.367, 4.732, 6.76], [0.243, 4.724, 8.158], [4.595, 7.998, 0.984], [6.21, 5.772, 5.372], [4.174, 4.398, 4.733], [3.991, 2.535, 9.193], [1.954, 2.622, 7.432], [0.388, 0.997, 8.303], [8.063, 5.645, 8.988], [0.493, 3.502, 5.683], [1.383, 3.463, 2.486], [10.277, 7.776, 4.707], [10.144, 4.983, 0.395], [9.436, 7.973, 0.969], [3.115, 4.803, 7.974], [2.924, 5.918, 3.323], [4.164, 10.076, 5.032], [9.297, 2.639, 3.844], [2.36, 0.789, 0.242], [0.271, 6.252, 2.312], [7.752, 0.133, 5.082], [10.307, 0.095, 5.388], [8.53, 9.825, 7.437], [6.69, 1.065, 8.027], [1.563, 0.716, 2.881]], "Ti": [[3.096, 4.05, 2.914], [9.057, 9.119, 5.75], [6.014, 9.562, 4.773], [8.949, 1.044, 8.253], [3.368, 4.351, 9.697], [5.944, 4.577, 1.175], [4.449, 6.315, 4.279], [0.581, 6.746, 0.36], [10.368, 3.648, 9.726], [3.538, 7.15, 10.109], [9.579, 7.603, 3.003], [7.758, 1.512, 3.913], [0.628, 1.762, 6.368], [5.505, 9.717, 0.537], [5.115, 1.891, 7.826], [2.382, 1.47, 8.883], [8.147, 7.176, 10.072], [6.308, 7.361, 2.168], [1.135, 1.749, 1.383], [5.738, 3.925, 5.664], [8.999, 9.926, 1.293], [8.009, 6.36, 5.272], [1.623, 4.563, 6.89]]}}, "structure_relaxed_by_dft": {"cubic_cell_side_angstrom": 10.426, "positions_angstrom": {"Al": [[9.397, 5.976, 7.838], [1.399, 10.156, 4.555], [5.073, 1.507, 2.241], [7.371, 4.133, 8.467], [9.021, 3.576, 5.467], [3.768, 1.365, 4.833], [6.721, 9.613, 8.091], [1.716, 7.526, 5.041]], "Hf": [[7.676, 2.291, 0.616], [9.79, 4.274, 2.524], [2.336, 9.585, 1.752], [3.664, 8.99, 6.874]], "O": [[7.042, 8.975, 1.327], [1.83, 9.038, 6.043], [5.95, 1.108, 0.67], [9.134, 2.089, 6.655], [4.747, 2.196, 6.025], [1.402, 6.032, 5.956], [3.805, 2.243, 3.304], [5.426, 8.086, 3.711], [1.923, 8.091, 0.489], [5.304, 9.683, 9.234], [9.318, 9.411, 3.046], [3.517, 0.489, 7.793], [5.972, 0.74, 3.624], [7.901, 6.912, 3.158], [5.742, 9.183, 6.662], [6.158, 2.959, 2.175], [6.917, 6.31, 0.736], [2.184, 5.759, 10.302], [0.292, 10.371, 1.021], [5.933, 3.675, 7.526], [8.643, 2.936, 9.1], [7.537, 8.252, 5.099], [3.596, 7.345, 5.503], [1.875, 8.686, 3.528], [9.914, 2.525, 0.942], [3.403, 7.84, 8.492], [7.151, 3.064, 4.973], [8.051, 4.158, 1.613], [6.452, 3.683, 10.029], [8.951, 7.22, 6.693], [8.17, 1.003, 2.156], [8.461, 0.535, 10.043], [4.675, 5.645, 9.989], [4.17, 10.362, 1.857], [9.101, 5.089, 4.353], [5.461, 5.757, 2.639], [1.658, 3.047, 10.07], [3.941, 3.964, 1.29], [2.091, 1.214, 5.303], [7.385, 8.279, 9.052], [10.082, 7.029, 9.225], [8.371, 4.722, 6.764], [0.233, 4.71, 8.159], [4.613, 8.005, 0.982], [6.226, 5.766, 5.362], [4.178, 4.402, 4.726], [3.98, 2.53, 9.179], [1.94, 2.625, 7.433], [0.377, 1.002, 8.32], [8.05, 5.651, 8.978], [0.479, 3.505, 5.67], [1.394, 3.468, 2.467], [10.246, 7.765, 4.726], [10.148, 4.976, 0.392], [9.435, 7.968, 0.959], [3.094, 4.802, 7.97], [2.937, 5.898, 3.284], [4.174, 10.089, 5.032], [9.29, 2.641, 3.828], [2.363, 0.782, 0.248], [0.271, 6.249, 2.313], [7.746, 0.137, 5.093], [10.293, 0.103, 5.391], [8.515, 9.831, 7.447], [6.697, 1.071, 8.026], [1.584, 0.72, 2.893]], "Ti": [[3.124, 4.04, 2.89], [9.041, 9.133, 5.764], [6.015, 9.56, 4.767], [8.94, 1.049, 8.26], [3.4, 4.365, 9.693], [6.019, 4.574, 1.214], [4.44, 6.303, 4.269], [0.596, 6.734, 0.368], [10.376, 3.634, 9.726], [3.544, 7.159, 10.116], [9.589, 7.608, 3.008], [7.756, 1.506, 3.905], [0.621, 1.772, 6.37], [5.499, 9.737, 0.536], [5.1, 1.878, 7.819], [2.373, 1.466, 8.888], [8.169, 7.163, 10.067], [6.313, 7.388, 2.176], [1.131, 1.733, 1.385], [5.745, 3.931, 5.672], [8.996, 9.92, 1.293], [8.021, 6.366, 5.266], [1.609, 4.561, 6.882]]}}, "run_times": ["melt and quench on the learned potential PET-MAD-S 1.6 (with VASP's single points, to correct its pressure), 6 runs (98 to 101 atoms): 3,634 to 3,937 s each on 4 vCPUs (Intel Xeon).", "r²SCAN+rVV10 relaxation in VASP, 6 runs (98 to 101 atoms): 528 to 5,653 s each on 16 vCPUs (AMD EPYC).", "r²SCAN response to a field in VASP, 4 runs (101 atoms): 1,757 to 2,026 s each on 16 vCPUs (AMD EPYC).", "r²SCAN+rVV10 force constants in VASP, 4 runs (101 atoms): 788 to 1,023 s each on 16 vCPUs (AMD EPYC).", "r²SCAN+rVV10 elastic constants in VASP, 5 runs (98 to 101 atoms): 1,145 to 2,844 s each on 16 vCPUs (AMD EPYC).", "HSE06 levels in VASP, 4 runs (101 atoms): 267 to 495 s each on 16 vCPUs (AMD EPYC).", "r²SCAN optical spectrum in VASP, 4 runs (101 atoms): 566 to 852 s each on 16 vCPUs (AMD EPYC).", "r²SCAN+rVV10 elastic constants in VASP, with no result: 3,229 s on 16 vCPUs (AMD EPYC)."]}